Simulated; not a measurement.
{"formula": "Na2S·5H2O", "space_group": "Cmcm", "property": "band gap under pressure", "method": {"name": "r²SCAN+rVV10, from cells of slightly less and more volume with the shape and atoms relaxed, at 0 K", "program": "dft", "known_error": "In our tests of r²SCAN on nine mostly stiff crystals without moments, the gap's dE/d ln V was on average 1.0 eV from the measured one and its dE/dP 7 meV per GPa, though a soft crystal's error per GPa can be many times that."}, "notes": ["Its molecules, chains or layers are only weakly bound to one another, so the modulus, and any slope per GPa, is rough.", "The remaining notes are on the crystal's structure and ground state.", "The gap in r²SCAN+rVV10 is typically 20 to 30% too narrow, by our tests."], "structure": {"cell": {"a": 6.375, "b": 12.357, "c": 8.562}, "sites": [["Na", "4a", 0, 0, 0], ["Na", "4c", 0, 0.4546, 0.25], ["O", "4c", 0, 0.0919, 0.25], ["O", "16h", 0.2404, 0.3774, 0.074], ["H", "8g", 0.1237, 0.1386, 0.25], ["H", "16h", 0.1725, 0.3512, 0.5218], ["H", "16h", 0.1863, 0.1848, 0.6206], ["S", "4c", 0, 0.6867, 0.25]], "relaxed_in": "r²SCAN+rVV10", "starting_structure": "a measured one from the Crystallography Open Database"}, "values": {"gap_slope_with_pressure_meV_per_GPa": 173, "gap_slope_with_log_volume_eV": -5.4, "least_direct_gap_slope_with_log_volume_eV": -5.4, "hydrostatic_bulk_modulus_GPa": 31.3}, "ground_state": {"method": "r²SCAN+rVV10", "program": "dft", "energy_above_hull_meV_per_atom": 0, "band_gap_eV": 3.95, "magnetic_order": "none"}, "notes_on_the_results": {"notes": ["With 2% less and more volume (steps of 0.02 in ln V), and the shape and atoms relaxed, the pressure changes by +0.66 and −0.60 GPa, which is a bulk modulus of 31.3 GPa. Each 1% of volume changes a by 0.28%, b by 0.43% and c by 0.30%.", "The r²SCAN+rVV10 gap changes by +109 meV when squeezed and by −107 meV when stretched, so dE/d ln V is −5.40 eV and dE/dP is 172.8 meV per GPa.", "The gap stays direct, so the least direct gap has nearly the same slope."]}, "run_times": {"this_property": ["r²SCAN+rVV10 relaxation in a fixed cell, 6 runs (36 atoms, 144 k-points): from 12 s (1 step) to 21 s (4 steps) on 16 vCPUs (AMD EPYC), summing to 98 s.", "r²SCAN+rVV10 single point with band energies, 3 runs (36 atoms, 36 k-points, bands at 39 k-points): 8 to 10 s each on 16 vCPUs (AMD EPYC), summing to 26 s.", "Together these used 33 vCPU-minutes."]}}